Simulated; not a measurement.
{"series": "Responses to fields and strains: Fluorite oxides with 2 Al on cation sites, 1 anion vacancy and 1 uncompensated anion vacancy, in a cell of 32 formula units, stress-free", "what_changes": "the host", "about": "These values are gathered from the members' own records, and the series may have further members that aren't given here. A pair of members is compared in the methods that have both. The methods disagree on it if two put it in opposite orders, each by more than any stated margin, and it's otherwise too close to tell if one is within that margin. Signs are counted likewise. A percentage is null where the mean size is within the margin. Agreement between methods doesn't show that they're right.", "quantities": [{"quantity": "the polar phase's mean static permittivity", "methods_and_checks": ["DFT, for one domain at 0 K, from structures that the learned potential PET-MAD proposed. Each functional has its own relaxations. Against measurements, the static permittivity of stress-free cells in r²SCAN+rVV10 had errors of −31 to +145% (8 values) in HfO2 and its alloys and −11 to +27% (6 values) in ZrO2 and its alloys."], "members": [{"member": "Hf0.5Zr0.5O2", "r²SCAN+rVV10": 24.5, "r²SCAN": 24.8, "PBEsol": 25.8, "LDA": 24.0, "HSE06": 23.7}, {"member": "HfO2", "r²SCAN+rVV10": 22.4, "r²SCAN": 22.9, "PBEsol": 23.5, "LDA": 22.0, "HSE06": 21.8}, {"member": "ZrO2", "r²SCAN+rVV10": 27.3, "r²SCAN": 27.4, "PBEsol": 28.4, "LDA": 26.5, "HSE06": 25.9}], "agreement": {"margin": 0.3, "all methods": {"on_each_member's_sign": {"agree": 3, "disagree": 0}, "on_each_pair's_order": {"agree": 3, "disagree": 0}}, "r²SCAN against r²SCAN+rVV10": {"on_each_member's_sign": {"agree": 3, "disagree": 0}, "on_each_pair's_order": {"agree": 3, "disagree": 0}, "mean_difference": 0.3, "mean_absolute_difference_as_percent_of_the_mean_size": 1.2, "mean_absolute_difference_in_changes_between_members_as_percent_of_their_mean_size": 8.2}, "PBEsol against r²SCAN+rVV10": {"on_each_member's_sign": {"agree": 3, "disagree": 0}, "on_each_pair's_order": {"agree": 3, "disagree": 0}, "mean_difference": 1.17, "mean_absolute_difference_as_percent_of_the_mean_size": 4.7, "mean_absolute_difference_in_changes_between_members_as_percent_of_their_mean_size": 4.1}, "LDA against r²SCAN+rVV10": {"on_each_member's_sign": {"agree": 3, "disagree": 0}, "on_each_pair's_order": {"agree": 3, "disagree": 0}, "mean_difference": -0.567, "mean_absolute_difference_as_percent_of_the_mean_size": 2.3, "mean_absolute_difference_in_changes_between_members_as_percent_of_their_mean_size": 8.2}, "HSE06 against r²SCAN+rVV10": {"on_each_member's_sign": {"agree": 3, "disagree": 0}, "on_each_pair's_order": {"agree": 3, "disagree": 0}, "mean_difference": -0.933, "mean_absolute_difference_as_percent_of_the_mean_size": 3.8, "mean_absolute_difference_in_changes_between_members_as_percent_of_their_mean_size": 16.3}}}, {"quantity": "the polar phase's e33, in C/m²", "methods_and_checks": ["DFT, for one domain at 0 K, from structures that the learned potential PET-MAD proposed. Each functional has its own relaxations. Signs are for an axis along the polarisation, as counted from the fluorite structure. This quantity wasn't checked against measurements in HfO2 or ZrO2."], "members": [{"member": "Hf0.5Zr0.5O2", "r²SCAN+rVV10": -1.56, "r²SCAN": -1.27, "PBEsol": -1.44, "LDA": -1.32, "HSE06": -1.22}, {"member": "HfO2", "r²SCAN+rVV10": -1.51, "r²SCAN": -1.41, "PBEsol": -1.35, "LDA": -1.26, "HSE06": -1.29}, {"member": "ZrO2", "r²SCAN+rVV10": -1.72, "r²SCAN": -1.28, "PBEsol": -1.44, "LDA": -1.36, "HSE06": -1.12}], "agreement": {"margin": 0.015, "all methods": {"on_each_member's_sign": {"agree": 3, "disagree": 0}, "on_each_pair's_order": {"agree": 0, "disagree": 3}}, "r²SCAN against r²SCAN+rVV10": {"on_each_member's_sign": {"agree": 3, "disagree": 0}, "on_each_pair's_order": {"agree": 0, "disagree": 2, "too_close_to_tell": 1}, "mean_difference": 0.277, "mean_absolute_difference_as_percent_of_the_mean_size": 17.3, "mean_absolute_difference_in_changes_between_members_as_percent_of_their_mean_size": 161.9}, "PBEsol against r²SCAN+rVV10": {"on_each_member's_sign": {"agree": 3, "disagree": 0}, "on_each_pair's_order": {"agree": 2, "disagree": 0, "too_close_to_tell": 1}, "mean_difference": 0.187, "mean_absolute_difference_as_percent_of_the_mean_size": 11.7, "mean_absolute_difference_in_changes_between_members_as_percent_of_their_mean_size": 76.2}, "LDA against r²SCAN+rVV10": {"on_each_member's_sign": {"agree": 3, "disagree": 0}, "on_each_pair's_order": {"agree": 3, "disagree": 0}, "mean_difference": 0.283, "mean_absolute_difference_as_percent_of_the_mean_size": 17.7, "mean_absolute_difference_in_changes_between_members_as_percent_of_their_mean_size": 57.1}, "HSE06 against r²SCAN+rVV10": {"on_each_member's_sign": {"agree": 3, "disagree": 0}, "on_each_pair's_order": {"agree": 0, "disagree": 3}, "mean_difference": 0.387, "mean_absolute_difference_as_percent_of_the_mean_size": 24.2, "mean_absolute_difference_in_changes_between_members_as_percent_of_their_mean_size": 181.0}}}, {"quantity": "the polar phase's d33 with its plane clamped, in pm/V", "methods_and_checks": ["DFT, for one domain at 0 K, from structures that the learned potential PET-MAD proposed. Each functional has its own relaxations. Signs are for an axis along the polarisation, as counted from the fluorite structure. This quantity wasn't checked against measurements in HfO2 or ZrO2."], "members": [{"member": "Hf0.5Zr0.5O2", "r²SCAN+rVV10": -4.68, "r²SCAN": -3.47, "PBEsol": -4.32, "LDA": -3.45, "HSE06": -3.21}, {"member": "HfO2", "r²SCAN+rVV10": -4.23, "r²SCAN": -4.01, "PBEsol": -3.8, "LDA": -3.19, "HSE06": -3.44}, {"member": "ZrO2", "note": "Its own record lists a doubt. The polar phase's softest strain has a modulus of 40 GPa in r²SCAN+rVV10, 45 GPa in r²SCAN, 48 GPa in PBEsol, 66 GPa in LDA and 49 GPa in HSE06, so the constants d that involve it are uncertain.", "r²SCAN+rVV10": -5.89, "r²SCAN": -3.8, "PBEsol": -4.47, "LDA": -3.65, "HSE06": -3.07}], "agreement": {"margin": 0.05, "all methods": {"on_each_member's_sign": {"agree": 3, "disagree": 0}, "on_each_pair's_order": {"agree": 0, "disagree": 3}}, "r²SCAN against r²SCAN+rVV10": {"on_each_member's_sign": {"agree": 3, "disagree": 0}, "on_each_pair's_order": {"agree": 1, "disagree": 2}, "mean_difference": 1.17, "mean_absolute_difference_as_percent_of_the_mean_size": 23.8, "mean_absolute_difference_in_changes_between_members_as_percent_of_their_mean_size": 112.7}, "PBEsol against r²SCAN+rVV10": {"on_each_member's_sign": {"agree": 3, "disagree": 0}, "on_each_pair's_order": {"agree": 3, "disagree": 0}, "mean_difference": 0.737, "mean_absolute_difference_as_percent_of_the_mean_size": 14.9, "mean_absolute_difference_in_changes_between_members_as_percent_of_their_mean_size": 63.9}, "LDA against r²SCAN+rVV10": {"on_each_member's_sign": {"agree": 3, "disagree": 0}, "on_each_pair's_order": {"agree": 3, "disagree": 0}, "mean_difference": 1.5, "mean_absolute_difference_as_percent_of_the_mean_size": 30.5, "mean_absolute_difference_in_changes_between_members_as_percent_of_their_mean_size": 72.3}, "HSE06 against r²SCAN+rVV10": {"on_each_member's_sign": {"agree": 3, "disagree": 0}, "on_each_pair's_order": {"agree": 0, "disagree": 3}, "mean_difference": 1.69, "mean_absolute_difference_as_percent_of_the_mean_size": 34.3, "mean_absolute_difference_in_changes_between_members_as_percent_of_their_mean_size": 122.3}}}, {"quantity": "the tetragonal phase's mean static permittivity", "methods_and_checks": ["DFT, for one domain at 0 K, from structures that the learned potential PET-MAD proposed. Each functional has its own relaxations. Against measurements, the static permittivity of stress-free cells in r²SCAN+rVV10 had errors of −31 to +145% (8 values) in HfO2 and its alloys and −11 to +27% (6 values) in ZrO2 and its alloys."], "members": [{"member": "Hf0.5Zr0.5O2", "note": "In r²SCAN and HSE06 the tetragonal cell has distorted with the cell's own period, and only 67% of the Hf and Zr that could have eight bonds keep them. That can halve its permittivity. The other methods are in a less distorted form. In r²SCAN+rVV10 the tetragonal cell would deform if it were wholly free, so its permittivity is only that of a held cell. The other methods weren't tested for that. The tetragonal phase's ions don't respond linearly to fields of ±1 MV/cm in r²SCAN+rVV10, so its linear values may hold only for much smaller ones. The tetragonal phase's atoms moved further after its cell was relaxed, which leaves a stress of 0.4 GPa in PBEsol.", "PBEsol": 70.2, "LDA": 43.8, "HSE06": 43.0}, {"member": "HfO2", "note": "In every method the tetragonal cell has distorted with the cell's own period, and only 44% of the Hf and Zr that could have eight bonds keep them. That can halve its permittivity. In r²SCAN+rVV10 the tetragonal cell would deform if it were wholly free, so its permittivity is only that of a held cell. The other methods weren't tested for that.", "PBEsol": 29.3, "LDA": 27.4, "HSE06": 27.7}, {"member": "ZrO2", "r²SCAN+rVV10": 40.6, "r²SCAN": 45.3, "PBEsol": 43.9, "LDA": 37.4, "HSE06": 43.1}]}, {"quantity": "the monoclinic phase's mean static permittivity", "methods_and_checks": ["DFT, for one domain at 0 K, from structures that the learned potential PET-MAD proposed. Each functional has its own relaxations. Against measurements, the static permittivity of stress-free cells in r²SCAN+rVV10 had errors of −31 to +145% (8 values) in HfO2 and its alloys and −11 to +27% (6 values) in ZrO2 and its alloys."], "members": [{"member": "Hf0.5Zr0.5O2", "r²SCAN+rVV10": 18.2, "r²SCAN": 18.4, "PBEsol": 19.2, "LDA": 18.8, "HSE06": 17.7}, {"member": "HfO2", "r²SCAN+rVV10": 17.1, "r²SCAN": 17.3, "PBEsol": 18.0, "LDA": 17.4, "HSE06": 16.7}, {"member": "ZrO2", "r²SCAN+rVV10": 19.0, "r²SCAN": 19.2, "PBEsol": 19.9, "LDA": 19.0, "HSE06": 18.5}], "agreement": {"margin": 0.2, "all methods": {"on_each_member's_sign": {"agree": 3, "disagree": 0}, "on_each_pair's_order": {"agree": 2, "disagree": 0, "too_close_to_tell": 1}}, "r²SCAN against r²SCAN+rVV10": {"on_each_member's_sign": {"agree": 3, "disagree": 0}, "on_each_pair's_order": {"agree": 3, "disagree": 0}, "mean_difference": 0.2, "mean_absolute_difference_as_percent_of_the_mean_size": 1.1, "mean_absolute_difference_in_changes_between_members_as_percent_of_their_mean_size": 0.0}, "PBEsol against r²SCAN+rVV10": {"on_each_member's_sign": {"agree": 3, "disagree": 0}, "on_each_pair's_order": {"agree": 3, "disagree": 0}, "mean_difference": 0.933, "mean_absolute_difference_as_percent_of_the_mean_size": 5.2, "mean_absolute_difference_in_changes_between_members_as_percent_of_their_mean_size": 5.3}, "LDA against r²SCAN+rVV10": {"on_each_member's_sign": {"agree": 3, "disagree": 0}, "on_each_pair's_order": {"agree": 2, "disagree": 0, "too_close_to_tell": 1}, "mean_difference": 0.3, "mean_absolute_difference_as_percent_of_the_mean_size": 1.7, "mean_absolute_difference_in_changes_between_members_as_percent_of_their_mean_size": 31.6}, "HSE06 against r²SCAN+rVV10": {"on_each_member's_sign": {"agree": 3, "disagree": 0}, "on_each_pair's_order": {"agree": 3, "disagree": 0}, "mean_difference": -0.467, "mean_absolute_difference_as_percent_of_the_mean_size": 2.6, "mean_absolute_difference_in_changes_between_members_as_percent_of_their_mean_size": 5.3}}}]}